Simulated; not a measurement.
{"material": "amorphous Ba₂La₂O₅ on 4H-SiC", "family": "amorphous insulators on GaN and silicon carbide", "design": {"channel": "4H-SiC", "host": "Ba", "guest": "La", "share": 0.5, "nitrogen": 0}, "what": "one periodic stack of amorphous Ba₂La₂O₅ and 4H-SiC(0001), with two interfaces", "formula": "Ba18La18C120H24O57Si120", "method": "Quenched from the melt with the learned potential PET-MAD, and partly relaxed in r²SCAN with the channel's inner planes held. The barriers use this stack's line-up, HSE06 edges for the channel, and dielectric-dependent PBE0 edges for the vibrating glass. The channel is two mirrored halves, whose backs are capped with hydrogen and face each other across a gap.", "check_against_measurements": {"summary": "Barriers for holes were compared with 18 photoemission values from three groups, mostly of simple oxides on GaN. A change of insulator within one group's values was 0.63 eV off, against 1.03 eV for predicting no change, but among the metal oxides alone it was hardly better than predicting no change. Barriers for electrons failed the same check (1.6 eV off, no better than no change), and oxynitrides, the interface's own dipole and the other properties are unchecked.", "properties": {"barrier for holes": {"bar": "missed, with an error in a change of 0.63 eV, where 0.5 was allowed and predicting no change gives 1.03", "least_change_taken_as_resolved": "0.65 eV"}}, "failed": {"barrier for electrons": "an error in a change of 1.63 eV, against a bar of 0.50 and 1.60 for predicting no change"}}, "known_limit": "Against 12 measured cases on GaN and SiC, ten of this method's conduction edges were within about 0.8 eV, as often high as low. MgO's was about 3 eV too low, and that of an oxide of Al and Ti 1.5 eV too high. So a change in the barrier for electrons between insulators was no better than predicting none.", "caveats": ["By our own rule, a cell is partly crystallised if its cations' strongest Bragg peak is over half a perfect crystal's. Glassy ones have 0.15 to 0.4 of it, and some lie between.", "The hybrid's gaps of these glasses can miss those of real films by about 2 eV either way. Silica's is 9.9 eV against a measured 8.9 (Afanas'ev and Stesmans, 2000), and MgO's barriers on GaN are 2.3 eV for holes and 0.1 for electrons, against a measured 1.2 and 2.8 (Supardan and colleagues, 2019)."], "quench_ps": 13.8, "partly_crystallised": false, "strongest_bragg_peak_of_the_cations": 0.477, "barriers_ev": {"electrons": -0.855, "holes": 1.963}, "r2scan_gap_at_one_k_point_ev": 1.322, "largest_force_left_ev_angstrom": 0.112, "structure_from_learned_potential": {"lattice_angstrom": [[9.228, 5.328, 0.0], [-9.228, 5.328, 0.0], [0.0, 0.0, 49.295]], "sites_fractional": [["Si", 0.9998, 0.5015, 0.5442], ["Si", 0.167, 0.8322, 0.5567], ["Si", 0.9963, 0.0013, 0.5574], ["Si", 0.1583, 0.3311, 0.5559], ["Si", 0.3317, 0.6612, 0.5579], ["Si", 0.3296, 0.1708, 0.5578], ["Si", 0.5047, 0.5015, 0.5575], ["Si", 0.6641, 0.8384, 0.5582], ["Si", 0.4967, 0.0033, 0.5578], ["Si", 0.6718, 0.3375, 0.5561], ["Si", 0.8386, 0.6726, 0.5578], ["Si", 0.8265, 0.1693, 0.5551], ["C", 0.1696, 0.6672, 0.5426], ["C", 0.3307, 0.0027, 0.5443], ["C", 0.1627, 0.1673, 0.5437], ["C", 0.3325, 0.4968, 0.5443], ["C", 0.4952, 0.833, 0.5447], ["C", 0.5011, 0.3344, 0.5442], ["C", 0.669, 0.6709, 0.5449], ["C", 0.8308, 0.0025, 0.5438], ["C", 0.6619, 0.1673, 0.5427], ["C", 0.8343, 0.5055, 0.542], ["C", 0.0017, 0.8366, 0.5439], ["C", 0.9959, 0.3321, 0.5414], ["Si", 0.1691, 0.6685, 0.5038], ["Si", 0.333, 0.0012, 0.5057], ["Si", 0.1663, 0.1664, 0.5053], ["Si", 0.3341, 0.4995, 0.5055], ["Si", 0.4995, 0.8332, 0.5059], ["Si", 0.4995, 0.3329, 0.5056], ["Si", 0.6671, 0.668, 0.5059], ["Si", 0.8323, 0.9996, 0.5054], ["Si", 0.6646, 0.1657, 0.5049], ["Si", 0.8319, 0.5011, 0.5036], ["Si", 0.0002, 0.8347, 0.5055], ["Si", 0.9994, 0.3316, 0.5033], ["C", 0.1667, 0.5, 0.4922], ["C", 0.3333, 0.8333, 0.4922], ["C", 0.1667, 1.0, 0.4922], ["C", 0.3333, 0.3333, 0.4922], ["C", 0.5, 0.6667, 0.4922], ["C", 0.5, 0.1667, 0.4922], ["C", 0.6667, 0.5, 0.4922], ["C", 0.8333, 0.8333, 0.4922], ["C", 0.6667, 1.0, 0.4922], ["C", 0.8333, 0.3333, 0.4922], ["C", 0.0, 0.6667, 0.4922], ["C", 0.0, 0.1667, 0.4922], ["Si", 0.1667, 0.5, 0.4538], ["Si", 0.3333, 0.8333, 0.4538], ["Si", 0.1667, 1.0, 0.4538], ["Si", 0.3333, 0.3333, 0.4538], ["Si", 0.5, 0.6667, 0.4538], ["Si", 0.5, 0.1667, 0.4538], ["Si", 0.6667, 0.5, 0.4538], ["Si", 0.8333, 0.8333, 0.4538], ["Si", 0.6667, 1.0, 0.4538], ["Si", 0.8333, 0.3333, 0.4538], ["Si", 0.0, 0.6667, 0.4538], ["Si", 0.0, 0.1667, 0.4538], ["C", 0.1667, 0.6667, 0.441], ["C", 0.3333, 0.0, 0.441], ["C", 0.1667, 0.1667, 0.441], ["C", 0.3333, 0.5, 0.441], ["C", 0.5, 0.8333, 0.441], ["C", 0.5, 0.3333, 0.441], ["C", 0.6667, 0.6667, 0.441], ["C", 0.8333, 0.0, 0.441], ["C", 0.6667, 0.1667, 0.441], ["C", 0.8333, 0.5, 0.441], ["C", 0.0, 0.8333, 0.441], ["C", 0.0, 0.3333, 0.441], ["Si", 0.1667, 0.6667, 0.4027], ["Si", 0.3333, 0.0, 0.4027], ["Si", 0.1667, 0.1667, 0.4027], ["Si", 0.3333, 0.5, 0.4027], ["Si", 0.5, 0.8333, 0.4027], ["Si", 0.5, 0.3333, 0.4027], ["Si", 0.6667, 0.6667, 0.4027], ["Si", 0.8333, 0.0, 0.4027], ["Si", 0.6667, 0.1667, 0.4027], ["Si", 0.8333, 0.5, 0.4027], ["Si", 0.0, 0.8333, 0.4027], ["Si", 0.0, 0.3333, 0.4027], ["C", 1.0, 0.5, 0.39], ["C", 0.1667, 0.8333, 0.39], ["C", 0.0, 0.0, 0.39], ["C", 0.1667, 0.3333, 0.39], ["C", 0.3333, 0.6667, 0.39], ["C", 0.3333, 0.1667, 0.39], ["C", 0.5, 0.5, 0.39], ["C", 0.6667, 0.8333, 0.39], ["C", 0.5, 1.0, 0.39], ["C", 0.6667, 0.3333, 0.39], ["C", 0.8333, 0.6667, 0.39], ["C", 0.8333, 0.1667, 0.39], ["Si", 1.0, 0.5, 0.3516], ["Si", 0.1667, 0.8333, 0.3516], ["Si", 0.0, 0.0, 0.3516], ["Si", 0.1667, 0.3333, 0.3516], ["Si", 0.3333, 0.6667, 0.3516], ["Si", 0.3333, 0.1667, 0.3516], ["Si", 0.5, 0.5, 0.3516], ["Si", 0.6667, 0.8333, 0.3516], ["Si", 0.5, 1.0, 0.3516], ["Si", 0.6667, 0.3333, 0.3516], ["Si", 0.8333, 0.6667, 0.3516], ["Si", 0.8333, 0.1667, 0.3516], ["C", 0.1667, 0.6667, 0.3388], ["C", 0.3333, 0.0, 0.3388], ["C", 0.1667, 0.1667, 0.3388], ["C", 0.3333, 0.5, 0.3388], ["C", 0.5, 0.8333, 0.3388], ["C", 0.5, 0.3333, 0.3388], ["C", 0.6667, 0.6667, 0.3388], ["C", 0.8333, 0.0, 0.3388], ["C", 0.6667, 0.1667, 0.3388], ["C", 0.8333, 0.5, 0.3388], ["C", 0.0, 0.8333, 0.3388], ["C", 0.0, 0.3333, 0.3388], ["H", 0.1667, 0.6667, 0.3171], ["H", 0.3333, 0.0, 0.3171], ["H", 0.1667, 0.1667, 0.3171], ["H", 0.3333, 0.5, 0.3171], ["H", 0.5, 0.8333, 0.3171], ["H", 0.5, 0.3333, 0.3171], ["H", 0.6667, 0.6667, 0.3171], ["H", 0.8333, 0.0, 0.3171], ["H", 0.6667, 0.1667, 0.3171], ["H", 0.8333, 0.5, 0.3171], ["H", 0.0, 0.8333, 0.3171], ["H", 0.0, 0.3333, 0.3171], ["Si", 0.0086, 0.5026, 0.9983], ["Si", 0.1644, 0.8362, 0.998], ["Si", 0.9925, 0.0023, 0.9985], ["Si", 0.1631, 0.3306, 0.0084], ["Si", 0.3329, 0.6634, 0.0001], ["Si", 0.3274, 0.1675, 0.9995], ["Si", 0.4967, 0.4946, 0.9997], ["Si", 0.663, 0.8315, 0.9991], ["Si", 0.5002, 0.001, 0.9984], ["Si", 0.6699, 0.3359, 0.0007], ["Si", 0.8319, 0.6656, 0.9968], ["Si", 0.8321, 0.1685, 0.9991], ["C", 0.1687, 0.67, 0.0121], ["C", 0.3327, 0.0019, 0.0115], ["C", 0.1621, 0.1627, 0.0139], ["C", 0.333, 0.4981, 0.0141], ["C", 0.4979, 0.8331, 0.0122], ["C", 0.4983, 0.3312, 0.0128], ["C", 0.6642, 0.6639, 0.0115], ["C", 0.828, 0.9998, 0.0126], ["C", 0.6658, 0.1665, 0.0126], ["C", 0.8391, 0.5034, 0.0117], ["C", 0.9964, 0.8347, 0.011], ["C", 0.9972, 0.3336, 0.0136], ["Si", 0.1667, 0.6679, 0.0505], ["Si", 0.3336, 0.0003, 0.0503], ["Si", 0.1658, 0.1649, 0.0521], ["Si", 0.3341, 0.5004, 0.0522], ["Si", 0.4998, 0.8339, 0.0506], ["Si", 0.4999, 0.3329, 0.051], ["Si", 0.6669, 0.6662, 0.0503], ["Si", 0.8319, 0.9994, 0.0507], ["Si", 0.6661, 0.1659, 0.0508], ["Si", 0.8352, 0.5017, 0.0503], ["Si", 0.9987, 0.833, 0.0499], ["Si", 0.9986, 0.3334, 0.0519], ["C", 0.1667, 0.5, 0.0637], ["C", 0.3333, 0.8333, 0.0637], ["C", 0.1667, 1.0, 0.0637], ["C", 0.3333, 0.3333, 0.0637], ["C", 0.5, 0.6667, 0.0637], ["C", 0.5, 0.1667, 0.0637], ["C", 0.6667, 0.5, 0.0637], ["C", 0.8333, 0.8333, 0.0637], ["C", 0.6667, 1.0, 0.0637], ["C", 0.8333, 0.3333, 0.0637], ["C", 0.0, 0.6667, 0.0637], ["C", 0.0, 0.1667, 0.0637], ["Si", 0.1667, 0.5, 0.1022], ["Si", 0.3333, 0.8333, 0.1022], ["Si", 0.1667, 1.0, 0.1022], ["Si", 0.3333, 0.3333, 0.1022], ["Si", 0.5, 0.6667, 0.1022], ["Si", 0.5, 0.1667, 0.1022], ["Si", 0.6667, 0.5, 0.1022], ["Si", 0.8333, 0.8333, 0.1022], ["Si", 0.6667, 1.0, 0.1022], ["Si", 0.8333, 0.3333, 0.1022], ["Si", 0.0, 0.6667, 0.1022], ["Si", 0.0, 0.1667, 0.1022], ["C", 0.1667, 0.6667, 0.1149], ["C", 0.3333, 0.0, 0.1149], ["C", 0.1667, 0.1667, 0.1149], ["C", 0.3333, 0.5, 0.1149], ["C", 0.5, 0.8333, 0.1149], ["C", 0.5, 0.3333, 0.1149], ["C", 0.6667, 0.6667, 0.1149], ["C", 0.8333, 0.0, 0.1149], ["C", 0.6667, 0.1667, 0.1149], ["C", 0.8333, 0.5, 0.1149], ["C", 0.0, 0.8333, 0.1149], ["C", 0.0, 0.3333, 0.1149], ["Si", 0.1667, 0.6667, 0.1532], ["Si", 0.3333, 0.0, 0.1532], ["Si", 0.1667, 0.1667, 0.1532], ["Si", 0.3333, 0.5, 0.1532], ["Si", 0.5, 0.8333, 0.1532], ["Si", 0.5, 0.3333, 0.1532], ["Si", 0.6667, 0.6667, 0.1532], ["Si", 0.8333, 0.0, 0.1532], ["Si", 0.6667, 0.1667, 0.1532], ["Si", 0.8333, 0.5, 0.1532], ["Si", 0.0, 0.8333, 0.1532], ["Si", 0.0, 0.3333, 0.1532], ["C", 1.0, 0.5, 0.1659], ["C", 0.1667, 0.8333, 0.1659], ["C", 0.0, 0.0, 0.1659], ["C", 0.1667, 0.3333, 0.1659], ["C", 0.3333, 0.6667, 0.1659], ["C", 0.3333, 0.1667, 0.1659], ["C", 0.5, 0.5, 0.1659], ["C", 0.6667, 0.8333, 0.1659], ["C", 0.5, 1.0, 0.1659], ["C", 0.6667, 0.3333, 0.1659], ["C", 0.8333, 0.6667, 0.1659], ["C", 0.8333, 0.1667, 0.1659], ["Si", 1.0, 0.5, 0.2043], ["Si", 0.1667, 0.8333, 0.2043], ["Si", 0.0, 0.0, 0.2043], ["Si", 0.1667, 0.3333, 0.2043], ["Si", 0.3333, 0.6667, 0.2043], ["Si", 0.3333, 0.1667, 0.2043], ["Si", 0.5, 0.5, 0.2043], ["Si", 0.6667, 0.8333, 0.2043], ["Si", 0.5, 1.0, 0.2043], ["Si", 0.6667, 0.3333, 0.2043], ["Si", 0.8333, 0.6667, 0.2043], ["Si", 0.8333, 0.1667, 0.2043], ["C", 0.1667, 0.6667, 0.2171], ["C", 0.3333, 0.0, 0.2171], ["C", 0.1667, 0.1667, 0.2171], ["C", 0.3333, 0.5, 0.2171], ["C", 0.5, 0.8333, 0.2171], ["C", 0.5, 0.3333, 0.2171], ["C", 0.6667, 0.6667, 0.2171], ["C", 0.8333, 0.0, 0.2171], ["C", 0.6667, 0.1667, 0.2171], ["C", 0.8333, 0.5, 0.2171], ["C", 0.0, 0.8333, 0.2171], ["C", 0.0, 0.3333, 0.2171], ["H", 0.1667, 0.6667, 0.2388], ["H", 0.3333, 0.0, 0.2388], ["H", 0.1667, 0.1667, 0.2388], ["H", 0.3333, 0.5, 0.2388], ["H", 0.5, 0.8333, 0.2388], ["H", 0.5, 0.3333, 0.2388], ["H", 0.6667, 0.6667, 0.2388], ["H", 0.8333, 0.0, 0.2388], ["H", 0.6667, 0.1667, 0.2388], ["H", 0.8333, 0.5, 0.2388], ["H", 0.0, 0.8333, 0.2388], ["H", 0.0, 0.3333, 0.2388], ["O", 0.307, 0.1775, 0.9668], ["La", 0.3452, 0.0903, 0.755], ["O", 0.7587, 0.5553, 0.8153], ["La", 0.253, 0.8936, 0.6883], ["Ba", 0.963, 0.9741, 0.7859], ["O", 0.4263, 0.0158, 0.6566], ["Ba", 0.1496, 0.9551, 0.6225], ["O", 0.0352, 0.4945, 0.966], ["O", 0.7061, 0.6411, 0.7114], ["O", 0.6877, 0.9593, 0.6485], ["O", 0.2443, 0.1712, 0.7891], ["O", 0.6752, 0.4389, 0.6625], ["O", 0.8547, 0.6691, 0.5904], ["O", 0.5841, 0.4249, 0.9102], ["O", 0.71, 0.9456, 0.7812], ["Ba", 0.2375, 0.6528, 0.7442], ["O", 0.334, 0.6346, 0.968], ["O", 0.9613, 0.8702, 0.6653], ["O", 0.129, 0.8485, 0.7877], ["La", 0.4934, 0.1997, 0.939], ["O", 0.0158, 0.9869, 0.8372], ["O", 0.3525, 0.864, 0.8459], ["O", 0.4882, 0.077, 0.7926], ["O", 0.8296, 0.1947, 0.5874], ["O", 0.3125, 0.6393, 0.793], ["Ba", 0.9868, 0.1888, 0.8629], ["O", 0.708, 0.3631, 0.5878], ["O", 0.6626, 0.8512, 0.5912], ["Ba", 0.7416, 0.5377, 0.7587], ["La", 0.8654, 0.63, 0.683], ["O", 0.6901, 0.185, 0.9128], ["La", 0.309, 0.4158, 0.6176], ["O", 0.4503, 0.2422, 0.8438], ["O", 0.6736, 0.3415, 0.9681], ["Ba", 0.7224, 0.1415, 0.7524], ["La", 0.7378, 0.0139, 0.9337], ["La", 0.1688, 0.514, 0.6729], ["O", 0.8221, 0.6582, 0.9636], ["O", 0.3757, 0.5405, 0.912], ["La", 0.2562, 0.0233, 0.8245], ["O", 0.125, 0.3262, 0.5884], ["O", 0.989, 0.0017, 0.5906], ["O", 0.5452, 0.7113, 0.8402], ["O", 0.1656, 0.8428, 0.9652], ["O", 0.8292, 0.0784, 0.7092], ["Ba", 0.5345, 0.2412, 0.6217], ["O", 0.5057, 0.0039, 0.9649], ["O", 0.5365, 0.306, 0.7418], ["La", 0.5391, 0.073, 0.8751], ["O", 0.6571, 0.8288, 0.966], ["O", 0.3211, 0.1828, 0.5909], ["Ba", 0.7017, 0.7013, 0.6244], ["O", 0.9464, 0.322, 0.6495], ["La", 0.2302, 0.3818, 0.9472], ["Ba", 0.3137, 0.7839, 0.9353], ["O", 0.4108, 0.6145, 0.6478], ["Ba", 0.9833, 0.5196, 0.608], ["La", 0.0293, 0.0861, 0.6883], ["Ba", 0.5945, 0.7982, 0.6973], ["La", 0.8888, 0.1075, 0.6205], ["Ba", 0.7872, 0.7449, 0.8539], ["O", 0.0636, 0.6291, 0.704], ["Ba", 0.4504, 0.3899, 0.6973], ["La", 0.4369, 0.8331, 0.6246], ["O", 0.2481, 0.4136, 0.8537], ["O", 0.5117, 0.5011, 0.5909], ["Ba", 0.0476, 0.6091, 0.8081], ["O", 0.3286, 0.5541, 0.7081], ["O", 0.1688, 0.8049, 0.5888], ["O", 0.2059, 0.0689, 0.7125], ["O", 0.9911, 0.0298, 0.9665], ["O", 0.5195, 0.8746, 0.8989], ["La", 0.3768, 0.6702, 0.8706], ["La", 0.3689, 0.3207, 0.8839], ["La", 0.6694, 0.301, 0.8159], ["O", 0.8037, 0.8468, 0.9076], ["Ba", 0.8537, 0.4515, 0.932], ["La", 0.6297, 0.6424, 0.9332], ["La", 0.5043, 0.8612, 0.8067], ["O", 0.3999, 0.9177, 0.7243], ["O", 0.4954, 0.0122, 0.5908], ["O", 0.3166, 0.6404, 0.5908], ["O", 0.8488, 0.388, 0.7793], ["O", 0.1976, 0.2581, 0.6571], ["O", 0.3532, 0.0948, 0.8999], ["Ba", 0.7069, 0.1778, 0.6764], ["O", 0.1827, 0.7109, 0.6499], ["O", 0.1469, 0.23, 0.91], ["Ba", 0.0735, 0.9583, 0.9278], ["O", 0.8422, 0.1856, 0.9666], ["Ba", 0.3771, 0.4426, 0.8094], ["O", 0.7435, 0.1852, 0.845], ["O", 0.4724, 0.4763, 0.9669]]}, "structure_after_r2scan": {"lattice_angstrom": [[9.228, 5.328, 0.0], [-9.228, 5.328, 0.0], [0.0, 0.0, 49.295]], "sites_fractional": [["Si", 1.0, 0.5003, 0.5448], ["Si", 0.1672, 0.8322, 0.5562], ["Si", 0.999, 1.0, 0.5575], ["Si", 0.1612, 0.3319, 0.5557], ["Si", 0.3339, 0.6623, 0.5577], ["Si", 0.334, 0.173, 0.5575], ["Si", 0.5095, 0.502, 0.5569], ["Si", 0.6647, 0.836, 0.558], ["Si", 0.4976, 0.0037, 0.5576], ["Si", 0.6756, 0.3369, 0.5557], ["Si", 0.8405, 0.6714, 0.557], ["Si", 0.8279, 0.1664, 0.556], ["C", 0.1701, 0.6662, 0.5427], ["C", 0.3319, 0.0029, 0.5442], ["C", 0.165, 0.1676, 0.5438], ["C", 0.3355, 0.4976, 0.5445], ["C", 0.497, 0.8336, 0.5447], ["C", 0.5048, 0.3348, 0.5438], ["C", 0.6712, 0.671, 0.5444], ["C", 0.8327, 0.001, 0.5442], ["C", 0.6645, 0.166, 0.5429], ["C", 0.8355, 0.5048, 0.5414], ["C", 0.0029, 0.8364, 0.5435], ["C", 0.9968, 0.3314, 0.5419], ["Si", 0.1687, 0.6679, 0.5038], ["Si", 0.333, 0.0013, 0.5057], ["Si", 0.1667, 0.1664, 0.5054], ["Si", 0.3347, 0.4995, 0.5056], ["Si", 0.4996, 0.8333, 0.5059], ["Si", 0.5004, 0.3328, 0.5054], ["Si", 0.6677, 0.6681, 0.5057], ["Si", 0.8325, 0.9993, 0.5057], ["Si", 0.6651, 0.1653, 0.5051], ["Si", 0.8323, 0.501, 0.5034], ["Si", 0.0003, 0.8348, 0.5054], ["Si", 0.9992, 0.3314, 0.5035], ["C", 0.1667, 0.5, 0.4922], ["C", 0.3333, 0.8333, 0.4922], ["C", 0.1667, 1.0, 0.4922], ["C", 0.3333, 0.3333, 0.4922], ["C", 0.5, 0.6667, 0.4922], ["C", 0.5, 0.1667, 0.4922], ["C", 0.6667, 0.5, 0.4922], ["C", 0.8333, 0.8333, 0.4922], ["C", 0.6667, 1.0, 0.4922], ["C", 0.8333, 0.3333, 0.4922], ["C", 0.0, 0.6667, 0.4922], ["C", 0.0, 0.1667, 0.4922], ["Si", 0.1667, 0.5, 0.4538], ["Si", 0.3333, 0.8333, 0.4538], ["Si", 0.1667, 1.0, 0.4538], ["Si", 0.3333, 0.3333, 0.4538], ["Si", 0.5, 0.6667, 0.4538], ["Si", 0.5, 0.1667, 0.4538], ["Si", 0.6667, 0.5, 0.4538], ["Si", 0.8333, 0.8333, 0.4538], ["Si", 0.6667, 1.0, 0.4538], ["Si", 0.8333, 0.3333, 0.4538], ["Si", 0.0, 0.6667, 0.4538], ["Si", 0.0, 0.1667, 0.4538], ["C", 0.1667, 0.6667, 0.441], ["C", 0.3333, 0.0, 0.441], ["C", 0.1667, 0.1667, 0.441], ["C", 0.3333, 0.5, 0.441], ["C", 0.5, 0.8333, 0.441], ["C", 0.5, 0.3333, 0.441], ["C", 0.6667, 0.6667, 0.441], ["C", 0.8333, 0.0, 0.441], ["C", 0.6667, 0.1667, 0.441], ["C", 0.8333, 0.5, 0.441], ["C", 0.0, 0.8333, 0.441], ["C", 0.0, 0.3333, 0.441], ["Si", 0.1667, 0.6667, 0.4027], ["Si", 0.3333, 0.0, 0.4027], ["Si", 0.1667, 0.1667, 0.4027], ["Si", 0.3333, 0.5, 0.4027], ["Si", 0.5, 0.8333, 0.4027], ["Si", 0.5, 0.3333, 0.4027], ["Si", 0.6667, 0.6667, 0.4027], ["Si", 0.8333, 0.0, 0.4027], ["Si", 0.6667, 0.1667, 0.4027], ["Si", 0.8333, 0.5, 0.4027], ["Si", 0.0, 0.8333, 0.4027], ["Si", 0.0, 0.3333, 0.4027], ["C", 1.0, 0.5, 0.39], ["C", 0.1667, 0.8333, 0.39], ["C", 0.0, 0.0, 0.39], ["C", 0.1667, 0.3333, 0.39], ["C", 0.3333, 0.6667, 0.39], ["C", 0.3333, 0.1667, 0.39], ["C", 0.5, 0.5, 0.39], ["C", 0.6667, 0.8333, 0.39], ["C", 0.5, 1.0, 0.39], ["C", 0.6667, 0.3333, 0.39], ["C", 0.8333, 0.6667, 0.39], ["C", 0.8333, 0.1667, 0.39], ["Si", 1.0, 0.5, 0.3516], ["Si", 0.1667, 0.8333, 0.3516], ["Si", 0.0, 0.0, 0.3516], ["Si", 0.1667, 0.3333, 0.3516], ["Si", 0.3333, 0.6667, 0.3516], ["Si", 0.3333, 0.1667, 0.3516], ["Si", 0.5, 0.5, 0.3516], ["Si", 0.6667, 0.8333, 0.3516], ["Si", 0.5, 1.0, 0.3516], ["Si", 0.6667, 0.3333, 0.3516], ["Si", 0.8333, 0.6667, 0.3516], ["Si", 0.8333, 0.1667, 0.3516], ["C", 0.1667, 0.6667, 0.3388], ["C", 0.3333, 0.0, 0.3388], ["C", 0.1667, 0.1667, 0.3388], ["C", 0.3333, 0.5, 0.3388], ["C", 0.5, 0.8333, 0.3388], ["C", 0.5, 0.3333, 0.3388], ["C", 0.6667, 0.6667, 0.3388], ["C", 0.8333, 0.0, 0.3388], ["C", 0.6667, 0.1667, 0.3388], ["C", 0.8333, 0.5, 0.3388], ["C", 0.0, 0.8333, 0.3388], ["C", 0.0, 0.3333, 0.3388], ["H", 0.1667, 0.6667, 0.3171], ["H", 0.3333, 0.0, 0.3171], ["H", 0.1667, 0.1667, 0.3171], ["H", 0.3333, 0.5, 0.3171], ["H", 0.5, 0.8333, 0.3171], ["H", 0.5, 0.3333, 0.3171], ["H", 0.6667, 0.6667, 0.3171], ["H", 0.8333, 0.0, 0.3171], ["H", 0.6667, 0.1667, 0.3171], ["H", 0.8333, 0.5, 0.3171], ["H", 0.0, 0.8333, 0.3171], ["H", 0.0, 0.3333, 0.3171], ["Si", 0.009, 0.5022, 0.9985], ["Si", 0.1661, 0.835, 0.998], ["Si", 0.9925, 0.0011, 0.9983], ["Si", 0.1632, 0.3301, 0.0104], ["Si", 0.3324, 0.6617, 0.0003], ["Si", 0.3292, 0.1673, 0.9997], ["Si", 0.4985, 0.494, 0.0001], ["Si", 0.6631, 0.8291, 0.999], ["Si", 0.5003, 0.9976, 0.9989], ["Si", 0.6696, 0.3345, 0.0007], ["Si", 0.8335, 0.6644, 0.997], ["Si", 0.8314, 0.1666, 0.9993], ["C", 0.1689, 0.669, 0.0123], ["C", 0.3334, 0.0011, 0.0116], ["C", 0.1624, 0.1625, 0.0135], ["C", 0.3331, 0.4965, 0.0141], ["C", 0.4983, 0.8305, 0.0123], ["C", 0.4992, 0.3305, 0.013], ["C", 0.6656, 0.6633, 0.0116], ["C", 0.8283, 0.9982, 0.0123], ["C", 0.6655, 0.1653, 0.0126], ["C", 0.8389, 0.5015, 0.0117], ["C", 0.998, 0.8343, 0.0108], ["C", 0.9976, 0.3323, 0.0135], ["Si", 0.1668, 0.668, 0.0505], ["Si", 0.3339, 0.0003, 0.0502], ["Si", 0.1658, 0.1645, 0.0522], ["Si", 0.3343, 0.5004, 0.0524], ["Si", 0.4997, 0.8335, 0.0506], ["Si", 0.5003, 0.3326, 0.051], ["Si", 0.6673, 0.666, 0.0503], ["Si", 0.8315, 0.9987, 0.0505], ["Si", 0.6658, 0.1655, 0.0507], ["Si", 0.8352, 0.5014, 0.0502], ["Si", 0.9988, 0.8329, 0.0498], ["Si", 0.9981, 0.3331, 0.0521], ["C", 0.1667, 0.5, 0.0637], ["C", 0.3333, 0.8333, 0.0637], ["C", 0.1667, 1.0, 0.0637], ["C", 0.3333, 0.3333, 0.0637], ["C", 0.5, 0.6667, 0.0637], ["C", 0.5, 0.1667, 0.0637], ["C", 0.6667, 0.5, 0.0637], ["C", 0.8333, 0.8333, 0.0637], ["C", 0.6667, 1.0, 0.0637], ["C", 0.8333, 0.3333, 0.0637], ["C", 0.0, 0.6667, 0.0637], ["C", 0.0, 0.1667, 0.0637], ["Si", 0.1667, 0.5, 0.1022], ["Si", 0.3333, 0.8333, 0.1022], ["Si", 0.1667, 1.0, 0.1022], ["Si", 0.3333, 0.3333, 0.1022], ["Si", 0.5, 0.6667, 0.1022], ["Si", 0.5, 0.1667, 0.1022], ["Si", 0.6667, 0.5, 0.1022], ["Si", 0.8333, 0.8333, 0.1022], ["Si", 0.6667, 1.0, 0.1022], ["Si", 0.8333, 0.3333, 0.1022], ["Si", 0.0, 0.6667, 0.1022], ["Si", 0.0, 0.1667, 0.1022], ["C", 0.1667, 0.6667, 0.1149], ["C", 0.3333, 0.0, 0.1149], ["C", 0.1667, 0.1667, 0.1149], ["C", 0.3333, 0.5, 0.1149], ["C", 0.5, 0.8333, 0.1149], ["C", 0.5, 0.3333, 0.1149], ["C", 0.6667, 0.6667, 0.1149], ["C", 0.8333, 0.0, 0.1149], ["C", 0.6667, 0.1667, 0.1149], ["C", 0.8333, 0.5, 0.1149], ["C", 0.0, 0.8333, 0.1149], ["C", 0.0, 0.3333, 0.1149], ["Si", 0.1667, 0.6667, 0.1532], ["Si", 0.3333, 0.0, 0.1532], ["Si", 0.1667, 0.1667, 0.1532], ["Si", 0.3333, 0.5, 0.1532], ["Si", 0.5, 0.8333, 0.1532], ["Si", 0.5, 0.3333, 0.1532], ["Si", 0.6667, 0.6667, 0.1532], ["Si", 0.8333, 0.0, 0.1532], ["Si", 0.6667, 0.1667, 0.1532], ["Si", 0.8333, 0.5, 0.1532], ["Si", 0.0, 0.8333, 0.1532], ["Si", 0.0, 0.3333, 0.1532], ["C", 1.0, 0.5, 0.1659], ["C", 0.1667, 0.8333, 0.1659], ["C", 0.0, 0.0, 0.1659], ["C", 0.1667, 0.3333, 0.1659], ["C", 0.3333, 0.6667, 0.1659], ["C", 0.3333, 0.1667, 0.1659], ["C", 0.5, 0.5, 0.1659], ["C", 0.6667, 0.8333, 0.1659], ["C", 0.5, 1.0, 0.1659], ["C", 0.6667, 0.3333, 0.1659], ["C", 0.8333, 0.6667, 0.1659], ["C", 0.8333, 0.1667, 0.1659], ["Si", 1.0, 0.5, 0.2043], ["Si", 0.1667, 0.8333, 0.2043], ["Si", 0.0, 0.0, 0.2043], ["Si", 0.1667, 0.3333, 0.2043], ["Si", 0.3333, 0.6667, 0.2043], ["Si", 0.3333, 0.1667, 0.2043], ["Si", 0.5, 0.5, 0.2043], ["Si", 0.6667, 0.8333, 0.2043], ["Si", 0.5, 1.0, 0.2043], ["Si", 0.6667, 0.3333, 0.2043], ["Si", 0.8333, 0.6667, 0.2043], ["Si", 0.8333, 0.1667, 0.2043], ["C", 0.1667, 0.6667, 0.2171], ["C", 0.3333, 0.0, 0.2171], ["C", 0.1667, 0.1667, 0.2171], ["C", 0.3333, 0.5, 0.2171], ["C", 0.5, 0.8333, 0.2171], ["C", 0.5, 0.3333, 0.2171], ["C", 0.6667, 0.6667, 0.2171], ["C", 0.8333, 0.0, 0.2171], ["C", 0.6667, 0.1667, 0.2171], ["C", 0.8333, 0.5, 0.2171], ["C", 0.0, 0.8333, 0.2171], ["C", 0.0, 0.3333, 0.2171], ["H", 0.1667, 0.6667, 0.2388], ["H", 0.3333, 0.0, 0.2388], ["H", 0.1667, 0.1667, 0.2388], ["H", 0.3333, 0.5, 0.2388], ["H", 0.5, 0.8333, 0.2388], ["H", 0.5, 0.3333, 0.2388], ["H", 0.6667, 0.6667, 0.2388], ["H", 0.8333, 0.0, 0.2388], ["H", 0.6667, 0.1667, 0.2388], ["H", 0.8333, 0.5, 0.2388], ["H", 0.0, 0.8333, 0.2388], ["H", 0.0, 0.3333, 0.2388], ["O", 0.3088, 0.1775, 0.9669], ["La", 0.4094, 0.1097, 0.7525], ["O", 0.71, 0.5187, 0.812], ["La", 0.2954, 0.9134, 0.6865], ["Ba", 0.004, 0.9701, 0.7844], ["O", 0.4779, 0.0336, 0.6562], ["Ba", 0.1801, 0.9718, 0.6216], ["O", 0.0358, 0.4942, 0.9662], ["O", 0.7528, 0.6558, 0.7131], ["O", 0.749, 0.9735, 0.6511], ["O", 0.2848, 0.1566, 0.7867], ["O", 0.7087, 0.4546, 0.663], ["O", 0.8581, 0.6652, 0.5895], ["O", 0.583, 0.4086, 0.9103], ["O", 0.7585, 0.9557, 0.7827], ["Ba", 0.2846, 0.6716, 0.7437], ["O", 0.3341, 0.6304, 0.9683], ["O", 0.0374, 0.8827, 0.671], ["O", 0.1242, 0.8015, 0.7915], ["La", 0.4926, 0.182, 0.9402], ["O", 0.0472, 0.9865, 0.8362], ["O", 0.3695, 0.8431, 0.8448], ["O", 0.5213, 0.067, 0.7927], ["O", 0.832, 0.1828, 0.5887], ["O", 0.3637, 0.641, 0.7915], ["Ba", 0.0094, 0.1827, 0.861], ["O", 0.7185, 0.3621, 0.5873], ["O", 0.656, 0.839, 0.591], ["Ba", 0.8112, 0.5557, 0.7631], ["La", 0.9062, 0.6374, 0.6845], ["O", 0.6948, 0.1767, 0.9141], ["La", 0.326, 0.4243, 0.6157], ["O", 0.4675, 0.2156, 0.845], ["O", 0.6713, 0.3406, 0.9679], ["Ba", 0.78, 0.159, 0.7545], ["La", 0.7491, 0.0102, 0.9345], ["La", 0.2102, 0.5357, 0.6724], ["O", 0.8266, 0.6566, 0.9638], ["O", 0.3813, 0.5282, 0.9128], ["La", 0.281, 0.0038, 0.8229], ["O", 0.1315, 0.3306, 0.5884], ["O", 0.997, 0.9987, 0.5909], ["O", 0.5835, 0.7178, 0.8415], ["O", 0.1711, 0.8405, 0.9652], ["O", 0.8778, 0.0972, 0.7108], ["Ba", 0.5536, 0.2539, 0.622], ["O", 0.5049, 0.9944, 0.9654], ["O", 0.6145, 0.3141, 0.7414], ["La", 0.5523, 0.0668, 0.8763], ["O", 0.659, 0.8236, 0.9657], ["O", 0.3333, 0.1917, 0.5906], ["Ba", 0.7242, 0.7102, 0.624], ["O", 0.9853, 0.3598, 0.6498], ["La", 0.2401, 0.3775, 0.9471], ["Ba", 0.3141, 0.7746, 0.9352], ["O", 0.4423, 0.6207, 0.6463], ["Ba", 0.0043, 0.5342, 0.6075], ["La", 0.074, 0.0982, 0.6891], ["Ba", 0.6408, 0.8177, 0.6982], ["La", 0.9379, 0.1365, 0.6215], ["Ba", 0.8186, 0.7425, 0.8535], ["O", 0.11, 0.6412, 0.7041], ["Ba", 0.5075, 0.4122, 0.7002], ["La", 0.4684, 0.843, 0.6231], ["O", 0.2726, 0.4166, 0.8523], ["O", 0.5249, 0.5047, 0.5902], ["Ba", 0.1234, 0.5896, 0.8123], ["O", 0.3735, 0.5675, 0.7078], ["O", 0.1663, 0.8051, 0.5884], ["O", 0.2757, 0.1092, 0.711], ["O", 0.9904, 0.0282, 0.9661], ["O", 0.5335, 0.8675, 0.9009], ["La", 0.4093, 0.6682, 0.8716], ["La", 0.3764, 0.3036, 0.884], ["La", 0.6901, 0.29, 0.8167], ["O", 0.8142, 0.8203, 0.9052], ["Ba", 0.8552, 0.4411, 0.9325], ["La", 0.6377, 0.6317, 0.9335], ["La", 0.5496, 0.8607, 0.8073], ["O", 0.442, 0.9307, 0.7235], ["O", 0.4939, 0.0137, 0.5907], ["O", 0.3205, 0.6446, 0.5909], ["O", 0.8967, 0.3929, 0.7853], ["O", 0.1892, 0.231, 0.65], ["O", 0.3585, 0.0782, 0.9005], ["Ba", 0.7466, 0.1924, 0.6771], ["O", 0.232, 0.7336, 0.6493], ["O", 0.1541, 0.2211, 0.9093], ["Ba", 0.0767, 0.949, 0.9287], ["O", 0.8402, 0.1842, 0.9667], ["Ba", 0.4294, 0.4428, 0.8098], ["O", 0.7663, 0.186, 0.8483], ["O", 0.4757, 0.4764, 0.9673]]}, "definitions": "The barrier for holes is the channel's valence edge less the insulator's, and that for electrons is the insulator's conduction edge less the channel's. By our own rule, the glass's valence edge passes over one filled level for every 20 anions, which in oxides usually puts it 0.2 to 0.7 eV under the highest, and with nitrogen can put it further. Its conduction edge passes over up to as many empty levels that are spread over fewer than ten atoms.", "run_times": ["r²SCAN and HSE06 on the channel's crystal (8 atoms): 8 s on 16 vCPUs (Intel Xeon).", "melt, quench and vibrations of the glass with PET-MAD, 6 runs (90 atoms): 2,168 to 2,321 s each on 4 vCPUs (AMD EPYC).", "r²SCAN relaxation of the glass in the DFT code, 6 runs (90 atoms): 273 to 904 s each on 16 vCPUs (AMD EPYC, Intel Xeon).", "levels of the glass in the DFT code, once with HSE06 and twice with dielectric-dependent PBE0, 6 runs (90 atoms): 292 to 607 s each on 16 vCPUs (AMD EPYC, Intel Xeon).", "melt and quench of the insulator on the channel with PET-MAD, 10 runs (261 atoms): 976 to 1,851 s each on 16 vCPUs (AMD EPYC).", "r²SCAN relaxation of the stack in the DFT code, 10 runs (357 atoms): 271 to 457 s each on 16 vCPUs (AMD EPYC, Intel Xeon)."]}